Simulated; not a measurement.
{"material": "amorphous Fe₅₉B₂₉Sc₁₂", "nominal_atomic_percent": {"B": 29.0, "Fe": 59.0, "Sc": 12.0}, "how_its_cells_were_made": "The learned potential PET-OMat-S 1.0 cooled 4 melts of about 100 atoms (starting temperature 2600 to 2900 K) at 71 to 79 K/ps, with its pressure corrected to DFT's, to 45% of their starting temperature, and then to 300 K in a few ps. VASP, in r²SCAN at one k-point, with collinear spin from a ferromagnetic start, then relaxed each glass's atoms and volume at 0 K. So fast a quench leaves more disorder than a real glass has, and the composition may really crystallise or unmix.", "cell": "Number 4 of 4. One cell's values scatter about the glass's.", "atoms_in_the_cell": {"B": 30, "Fe": 60, "Sc": 12}, "structure": {"method": "A learned potential's quench, relaxed in r²SCAN by VASP.", "cubic_cell_side_angstrom": 10.406, "positions_angstrom": {"B": [[9.33, 7.23, 8.74], [7.64, 6.36, 3.42], [1.02, 0.12, 9.37], [6.82, 0.79, 5.36], [7.53, 7.16, 6.44], [4.34, 6.56, 9.07], [7.1, 9.88, 9.07], [3.95, 7.34, 5.74], [9.77, 7.24, 0.07], [4.91, 2.47, 8.71], [6.53, 4.64, 0.24], [7.68, 6.95, 8.17], [2.9, 4.66, 0.76], [1.78, 3.49, 8.6], [9.55, 3.6, 10.28], [7.36, 8.57, 1.62], [3.48, 10.22, 10.29], [9.16, 1.93, 0.31], [3.59, 7.14, 2.26], [0.03, 6.18, 5.53], [8.5, 5.02, 2.72], [3.21, 4.33, 5.54], [5.63, 3.51, 7.46], [10.06, 0.66, 3.24], [1.89, 9.5, 0.07], [7.41, 8.05, 3.38], [3.9, 3.67, 4.04], [8.5, 4.04, 6.97], [4.03, 10.35, 7.17], [3.96, 10.33, 3.4]], "Fe": [[10.08, 4.02, 8.27], [3.36, 2.93, 10.09], [4.32, 5.66, 6.89], [0.5, 7.85, 6.79], [8.54, 8.73, 7.5], [7.17, 2.77, 6.13], [0.39, 8.61, 9.1], [4.54, 5.72, 0.88], [10.12, 4.04, 5.6], [3.36, 3.08, 2.16], [2.08, 1.18, 0.55], [6.01, 6.74, 5.02], [0.34, 2.03, 9.42], [1.74, 3.81, 4.27], [5.91, 9.6, 2.95], [0.57, 1.75, 4.72], [6.75, 5.26, 7.23], [2.98, 9.28, 1.84], [7.04, 9.03, 5.27], [7.19, 0.31, 7.26], [3.92, 5.79, 4.01], [5.31, 4.04, 5.47], [7.92, 8.21, 9.97], [5.64, 7.22, 2.67], [10.33, 5.66, 3.57], [1.99, 0.82, 2.9], [2.81, 9.39, 8.52], [5.13, 0.45, 9.18], [6.29, 6.4, 9.49], [8.04, 3.71, 1.2], [2.04, 6.6, 5.11], [5.15, 4.46, 9.16], [7.33, 6.35, 1.24], [8.02, 1.45, 1.9], [2.7, 7.2, 7.77], [8.47, 5.4, 9.55], [5.63, 2.73, 0.61], [2.07, 5.39, 2.51], [9.18, 0.24, 8.86], [2.7, 9.03, 6.14], [9.34, 1.99, 7.06], [6.87, 10.38, 0.63], [2.88, 5.22, 9.14], [3.82, 8.3, 3.93], [1.19, 4.13, 0.07], [4.96, 10.06, 5.33], [9.21, 7.48, 2.19], [9.22, 5.99, 7.07], [4.43, 0.77, 1.39], [5.25, 1.55, 6.84], [8.0, 5.17, 5.11], [0.58, 6.08, 8.97], [8.44, 9.78, 3.1], [1.23, 2.56, 6.87], [9.91, 5.41, 1.11], [3.5, 3.47, 7.43], [8.9, 7.5, 4.85], [0.85, 0.16, 7.27], [1.55, 5.08, 6.87], [2.88, 1.35, 8.33]], "Sc": [[6.07, 4.55, 2.87], [8.55, 2.61, 4.02], [5.55, 8.31, 7.57], [10.05, 9.96, 0.98], [9.36, 10.26, 5.5], [7.47, 2.64, 9.0], [0.92, 8.68, 3.62], [5.6, 1.77, 3.58], [5.07, 8.4, 0.33], [3.09, 1.55, 5.31], [0.34, 2.84, 2.07], [1.87, 7.11, 0.51]]}}, "density": {"method": "The volume that VASP's r²SCAN gave after the learned potential's quench.", "known_error": "Against 31 measured amorphous metals it was 3% high on average, and its root-mean-square error in a change was 9%.", "g_per_cm3": 6.21}}